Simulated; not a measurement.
{"formula": "TeO2", "space_group": "Pmc2_1", "property": "Raman spectrum", "method": {"name": "harmonic modes at Γ, from force constants by displacements in r²SCAN+rVV10, and Born charges and Raman tensors by perturbation theory in r²SCAN, with Placzek's formula for a powder's areas at 532 nm and 300 K, off resonance", "program": "The DFT code, with our own scripts for the modes, their symmetries and their areas", "known_error": "In our tests on 40 insulators, half of 110 measured Raman lines were met within 1.4%, and nine in ten within 7%; none of those crystals had an imaginary mode at Γ."}, "notes": ["Strongest means of largest area. Widths aren't calculated, and a narrow line may stand taller.", "A mode whose frequency is imaginary or zero has no Raman strength.", "Only a few kinds of bond are examined in naming a mode's motion, so it may also stretch others.", "Polar modes are given at their transverse frequencies, with only the Raman area that is scattered within about 15 cm⁻¹ of those. Their longitudinal and oblique waves scatter at other frequencies, and are left out of the lines, the total and the shares.", "A negative frequency is an imaginary one.", "Wavevectors q are in the reciprocal axes of the conventional cell.", "The values leave out spin–orbit coupling.", "The remaining notes are on the crystal's structure and ground state.", "The gap in r²SCAN+rVV10 is typically 20 to 30% too narrow, by our tests."], "caution": "Some of these results are doubtful; see the notes after them.", "structure": {"cell": {"a": 5.342, "b": 4.349, "c": 7.773}, "sites": [["Te", "2a", 0, 0.1172, 0], ["Te", "2b", 0.5, 0.2818, 0.3622], ["O", "2a", 0, 0.2174, 0.2323], ["O", "2b", 0.5, 0.3068, 0.921], ["O", "4c", 0.2494, 0.2017, 0.5375]], "relaxed_in": "r²SCAN+rVV10", "starting_structure": "a calculated one from the Alexandria database"}, "values": {"lines_allowed_by_symmetry": 33, "strongest_line_cm-1": null, "strongest_line_percent_of_area": null, "strongest_line_efficiency_1e-9_per_cm_per_sr": null, "total_efficiency_1e-9_per_cm_per_sr": null, "lines": [{"frequency_cm-1": -45, "symmetry": "A2", "area_percent_of_strongest": null, "kinetic_energy_and_motion": "Te 71%, O 29%"}, {"frequency_cm-1": 39, "symmetry": "A1", "area_percent_of_strongest": null, "kinetic_energy_and_motion": "Te 81%, O 19%"}, {"frequency_cm-1": 105, "symmetry": "B2", "area_percent_of_strongest": null, "kinetic_energy_and_motion": "Te 76%, O 24%"}, {"frequency_cm-1": 121, "symmetry": "A1", "area_percent_of_strongest": null, "kinetic_energy_and_motion": "Te 73%, O 27%"}, {"frequency_cm-1": 123, "symmetry": "B1", "area_percent_of_strongest": null, "kinetic_energy_and_motion": "O 60%, Te 40%"}, {"frequency_cm-1": 139, "symmetry": "A2", "area_percent_of_strongest": null, "kinetic_energy_and_motion": "O 63%, Te 37%"}, {"frequency_cm-1": 148, "symmetry": "B2", "area_percent_of_strongest": null, "kinetic_energy_and_motion": "Te 86%"}, {"frequency_cm-1": 163, "symmetry": "A2", "area_percent_of_strongest": null, "kinetic_energy_and_motion": "O 73%, Te 27%"}, {"frequency_cm-1": 171, "symmetry": "B2", "area_percent_of_strongest": null, "kinetic_energy_and_motion": "Te 88%"}, {"frequency_cm-1": 172, "symmetry": "A1", "area_percent_of_strongest": null, "kinetic_energy_and_motion": "Te 93%"}, {"frequency_cm-1": 188, "symmetry": "B1", "area_percent_of_strongest": null, "kinetic_energy_and_motion": "O 85%, Te 15%"}, {"frequency_cm-1": 199, "symmetry": "A2", "area_percent_of_strongest": null, "kinetic_energy_and_motion": "O 60%, Te 40%"}, {"frequency_cm-1": 211, "symmetry": "B1", "area_percent_of_strongest": null, "kinetic_energy_and_motion": "O 60%, Te 40%"}, {"frequency_cm-1": 224, "symmetry": "A1", "area_percent_of_strongest": null, "kinetic_energy_and_motion": "O 90%"}, {"frequency_cm-1": 233, "symmetry": "B1", "area_percent_of_strongest": null, "kinetic_energy_and_motion": "O 93%"}, {"frequency_cm-1": 254, "symmetry": "B2", "area_percent_of_strongest": null, "kinetic_energy_and_motion": "O 90%"}, {"frequency_cm-1": 258, "symmetry": "A1", "area_percent_of_strongest": null, "kinetic_energy_and_motion": "O 82%, Te 18%"}, {"frequency_cm-1": 272, "symmetry": "A2", "area_percent_of_strongest": null, "kinetic_energy_and_motion": "O 92%"}, {"frequency_cm-1": 313, "symmetry": "B2", "area_percent_of_strongest": null, "kinetic_energy_and_motion": "O 82%, Te 18%"}, {"frequency_cm-1": 315, "symmetry": "A1", "area_percent_of_strongest": null, "kinetic_energy_and_motion": "O 90%"}, {"frequency_cm-1": 333, "symmetry": "B2", "area_percent_of_strongest": null, "kinetic_energy_and_motion": "O 96%"}, {"frequency_cm-1": 501, "symmetry": "A2", "area_percent_of_strongest": null, "kinetic_energy_and_motion": "O 88%; stretches Te–O"}, {"frequency_cm-1": 508, "symmetry": "B1", "area_percent_of_strongest": null, "kinetic_energy_and_motion": "O 87%; stretches Te–O"}, {"frequency_cm-1": 523, "symmetry": "A1", "area_percent_of_strongest": null, "kinetic_energy_and_motion": "O 83%, Te 17%; stretches Te–O"}, {"frequency_cm-1": 544, "symmetry": "B2", "area_percent_of_strongest": null, "kinetic_energy_and_motion": "O 84%, Te 16%; stretches Te–O"}, {"frequency_cm-1": 606, "symmetry": "A2", "area_percent_of_strongest": null, "kinetic_energy_and_motion": "O 96%; stretches Te–O"}, {"frequency_cm-1": 608, "symmetry": "B1", "area_percent_of_strongest": null, "kinetic_energy_and_motion": "O 96%; stretches Te–O"}, {"frequency_cm-1": 650, "symmetry": "A1", "area_percent_of_strongest": null, "kinetic_energy_and_motion": "O 94%; stretches Te–O"}, {"frequency_cm-1": 671, "symmetry": "B2", "area_percent_of_strongest": null, "kinetic_energy_and_motion": "O 93%; stretches Te–O"}, {"frequency_cm-1": 690, "symmetry": "A1", "area_percent_of_strongest": null, "kinetic_energy_and_motion": "O 93%; stretches Te–O"}, {"frequency_cm-1": 759, "symmetry": "B2", "area_percent_of_strongest": null, "kinetic_energy_and_motion": "O 92%; stretches Te–O"}, {"frequency_cm-1": 774, "symmetry": "A1", "area_percent_of_strongest": null, "kinetic_energy_and_motion": "O 95%; stretches Te–O"}, {"frequency_cm-1": 790, "symmetry": "B2", "area_percent_of_strongest": null, "kinetic_energy_and_motion": "O 93%; stretches Te–O"}], "optical_modes_by_where_symmetry_allows_them": {"Raman": "7A2", "Raman and infrared": "10A1 + 6B1 + 10B2"}, "mean_electronic_permittivity": 4.78}, "measured": ["Measured on TeO2 (alpha, tetragonal paratellurite, P41212): electronic permittivity 5.38 (single crystal, along c, 300 K, FT-IR reflectance)."], "ground_state": {"method": "r²SCAN+rVV10", "program": "dft", "energy_above_hull_meV_per_atom": 41, "magnetic_order": "none"}, "notes_on_the_results": {"notes": ["Its lines under 50 cm⁻¹ aren't counted among the strongest, in the shares or in the efficiencies. They lie close to the laser's own line, and their areas go nearly as the inverse square of an unsure frequency. As calculated, and in percent of the strongest line above 50 cm⁻¹, the area is 31 at 39 cm⁻¹.", "By the unsettled areas, the line of largest area above 50 cm⁻¹, at 523 cm⁻¹ and of symmetry A1, has an efficiency of 1177 × 10⁻⁹ per cm and steradian, and 26% of the area of all the transverse lines above 50 cm⁻¹. Together, they have 4480 × 10⁻⁹ per cm and steradian.", "No strongest line or area counts as a value, since the structure is unstable as calculated.", "In the vibration at 523 cm⁻¹, with the largest move of an atom taken as 0.1 Å, the first-order changes of length include +0.03 to +0.06 Å for Te–O (1.85 to 1.95 Å long, and changing most at 1.95).", "For the three strongest lines above 50 cm⁻¹ by the unsettled areas, the sites with at least 15% of the kinetic energy are: O3 (78%) in the A1 line at 523 cm⁻¹; O2 (55%) and O1 (28%) in the A1 line at 690 cm⁻¹; O1 (27%), O2 (26%), O3 (20%) and Te1 (17%) in the A2 line at 163 cm⁻¹. An element's sites are numbered in the structure's order.", "An imaginary frequency means that in r²SCAN+rVV10 the crystal would distort along that vibration. Moving the atoms along the vibration at 45i cm⁻¹ would lower the space group to P2_1.", "Its harmonic spectrum, by frozen waves, has a mode of 93i cm⁻¹ at q = (0, 1/2, 0), so the crystal may distort at 0 K, and all of this is for the undistorted structure.", "The remaining notes are on the crystal's structure and ground state.", "The crystal lies 41 meV per atom above another structure of this formula, a measured one (COD 1530871) in space group P4_32_12, whose strongest bonds, judged by their lengths, form a three-dimensional network."]}, "run_times": {"this_property": ["r²SCAN+rVV10 finite-difference Γ-point phonons with their ground state (12 atoms, 48 k-points): 53 s on 16 vCPUs (AMD EPYC).", "r²SCAN DFPT permittivity and Born charges with their ground state (12 atoms, 48 k-points, further k-points of its own for the field's response): 22 s on 16 vCPUs (AMD EPYC).", "r²SCAN DFPT Raman tensors and χ⁽²⁾ with their ground state (12 atoms, 24 k-points, 168-point k-mesh for the density and further k-points of its own for the field's response): 44 s on 16 vCPUs (AMD EPYC).", "Together these used 32 vCPU-minutes."]}}